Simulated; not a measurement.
{"formula": "La4Rh3Cu", "space_group": "Pmm2", "property": "relaxed structure and formation energy", "method": {"name": "r²SCAN", "program": "dft", "known_error": "On alloys and other crystals with few anions or none in our tests, it missed measured formation enthalpies by 0.05 eV per atom and volumes by 1.5% on average. Its competing phases and elements may have used one too. Put on one zero, their energies agreed within 0.13 meV per atom in nine of ten, but about one magnetic run in fifty ended in another state."}, "notes": ["A learned potential took the relaxation's first steps, and DFT finished it. No distortion of lower symmetry was looked for, except any that an order of spins or orbitals brings, so the crystal may be unstable against one.", "The hull is built from a list of measured and predicted phases of these elements, in the same method. Most of those were relaxed by a learned potential and then loosely by DFT, which in a few left the potential's cell as it was.", "In our tests the cohesive energies of 22 transition metals missed by 0.4 eV per atom on average, and a compound carries its elements' errors in proportion.", "The states at the Fermi level are averaged over about 0.1 eV.", "A label such as La1 counts that element's sites, in the structure's order.", "The formation energy is relative to double hcp La, fcc Rh and fcc Cu.", "Our list of phases has no other structure of this formula, so none was compared."], "structure": {"cell": {"a": 3.986, "b": 4.365, "c": 11.021}, "sites": [["La", "1a", 0, 0, 0], ["La", "1b", 0, 0.5, 0.2804], ["La", "1c", 0.5, 0, 0.5006], ["La", "1d", 0.5, 0.5, 0.7675], ["Rh", "1a", 0, 0, 0.737], ["Rh", "1b", 0, 0.5, 0.5427], ["Rh", "1c", 0.5, 0, 0.2117], ["Cu", "1d", 0.5, 0.5, 0.0674]], "relaxed_in": "r²SCAN", "before_relaxation": {"source": "a calculated one from the Alexandria database", "space_group": "Pmm2", "cell": {"a": 4.002, "b": 4.417, "c": 10.996}, "sites": [["La", "1a", 0, 0, 0], ["La", "1b", 0, 0.5, 0.2807], ["La", "1c", 0.5, 0, 0.501], ["La", "1d", 0.5, 0.5, 0.7676], ["Rh", "1a", 0, 0, 0.7384], ["Rh", "1b", 0, 0.5, 0.5434], ["Rh", "1c", 0.5, 0, 0.2133], ["Cu", "1d", 0.5, 0.5, 0.0656]]}}, "values": {"formation_energy_eV_per_atom": -0.638, "energy_above_hull_meV_per_atom": 24, "cohesive_energy_eV_per_atom": 5.13, "band_gap_eV": 0.0, "states_at_fermi_level_per_eV_per_atom": 0.62, "unenhanced_sommerfeld_coefficient_mJ_per_K2_per_mol_of_atoms": 1.47, "density_g_per_cm3": 8.04, "volume_Å3_per_atom": 23.97, "magnetic_order": "none", "dimensions_of_bonding": 3, "is_polar": true, "nearest_neighbours_Å": {"Rh–Cu": 2.7, "La–Rh": 2.89}, "neighbours": {"La1": "3 Rh (1 at 2.90 and 2 at 3.07 Å), 4 Cu at 3.05 Å and 8 La (2 at 3.78, 4 at 3.91 and 2 at 3.99 Å)", "La2": "5 Rh (1 at 2.89 and 4 at 3.05 Å), 2 Cu at 3.08 Å and 8 La (2 at 3.78, 4 at 3.82 and 2 at 3.99 Å)", "La3": "7 Rh (4 at 2.99, 1 at 3.18 and 2 at 3.28 Å) and 8 La (2 at 3.66, 4 at 3.82 and 2 at 3.99 Å)", "La4": "6 Rh (4 at 2.97 and 2 at 3.18 Å), 1 Cu at 3.31 Å and 8 La (2 at 3.66, 4 at 3.91 and 2 at 3.99 Å)", "Rh1 and Rh2": "7 La at 2.89 to 3.28 Å and 2 Rh at 3.06 Å", "Rh3": "2 Cu at 2.70 Å (108° apart) and 7 La (4 at 3.05, 2 at 3.07 and 1 at 3.18 Å)", "Cu": "2 Rh at 2.70 Å (108° apart) and 7 La (4 at 3.05, 2 at 3.08 and 1 at 3.31 Å)"}, "shortest_distances_of_other_pairs_Å": {"Cu–Cu": 3.99}, "lowest_mixture_of_other_formulas": [{"formula": "La4Rh3", "space_group": "I-43d", "share_of_atoms": 0.438, "formation_energy_eV_per_atom": -0.736, "structure_is_from": "the Materials Project"}, {"formula": "LaRh", "space_group": "P6_3/mmc", "share_of_atoms": 0.375, "formation_energy_eV_per_atom": -0.812, "structure_is_from": "Alexandria"}, {"formula": "LaCu2", "space_group": "P6/mmm", "share_of_atoms": 0.188, "formation_energy_eV_per_atom": -0.195, "structure_is_from": "the Materials Project"}], "energy_above_that_mixture_meV_per_atom": 24}, "notes_on_the_results": {"notes": ["The relaxed crystal is itself among the listed phases, one from Alexandria.", "No lower state came from starting with parallel or opposed spins."]}, "run_times": {"relaxation_and_ground_state": ["The learned potential PET-MAD, first guess at the structure, which DFT may not use (8 atoms): 12 s on 4 vCPUs (AMD EPYC).", "r²SCAN single point, 13 runs (8 atoms): from 21 s (168 k-points, light settings) to 44 s (432 k-points) on 4 vCPUs (AMD EPYC), summing to 7.4 min.", "r²SCAN relaxation (8 atoms, 210 k-points, 7 steps): 31 s on 16 vCPUs (AMD EPYC).", "r²SCAN single point with band energies (8 atoms, 240 k-points, bands at 216 k-points): 20 s on 16 vCPUs (AMD EPYC).", "Together these used 44 vCPU-minutes."]}}